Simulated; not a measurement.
{"formula": "Mg8RuIn2", "space_group": "Immm", "property": "plasma frequency and Fermi velocity", "method": {"name": "r²SCAN", "program": "The DFT code and BoltzTraP2 26.3.1", "known_error": "In our tests on 28 metals, its plasma frequencies missed the measured ones by 13% in the median and were mostly too high, most of all in the magnets Fe and FeSn, at 1.7 and 2.6 times the measured."}, "notes": ["BoltzTraP2 interpolated the bands from 5080 irreducible k-points. The sums over the Fermi surface are at 300 K, without spin–orbit coupling. The plasma frequency is Drude's, unscreened. All electrons are taken to have one mean free path λ, which isn't calculated. Correlations that make electrons heavier are left out."], "structure": {"cell": {"a": 4.709, "b": 7.021, "c": 14.079}, "sites": [["Mg", "4g", 0, 0.2302, 0], ["Mg", "4i", 0, 0, 0.1722], ["Mg", "8l", 0, 0.2373, 0.3655], ["Ru", "2b", 0, 0.5, 0.5], ["In", "4j", 0.5, 0, 0.3167]], "relaxed_in": "r²SCAN", "starting_structure": "a calculated one from the Alexandria database"}, "values": {"plasma_frequency_eV": 4.5, "rms_fermi_velocity_1e5_m_per_s": 6.56, "resistivity_times_mean_free_path_1e-16_ohm_m2": 17.0, "lowest_plasma_frequency_eV": 4.04, "highest_plasma_frequency_eV": 4.81, "resistivity_times_mean_free_path_along_best_axis_1e-16_ohm_m2": 14.6, "resistivity_times_mean_free_path_along_worst_axis_1e-16_ohm_m2": 21.5}, "ground_state": {"method": "r²SCAN", "program": "dft", "energy_above_hull_meV_per_atom": 38, "magnetic_order": "none"}, "notes_on_the_results": {"notes": ["The plasma frequency is 4.81 eV along a, 4.62 along b and 4.04 along c, with a root mean square of 4.50. On their own k-mesh, these sums have 0.38 states per eV and atom at the Fermi level.", "The resistivity times λ is 14.6 × 10⁻¹⁶ Ω m² along a, 16.2 along b and 21.5 along c, with a harmonic mean of 17.0.", "The remaining notes are on the crystal's structure and ground state.", "The crystal's relaxation began in space group C2/m with 11 atoms in the primitive cell, and ended within 0.03 Å of the higher symmetry of space group Immm."]}, "run_times": {"this_property": ["r²SCAN single point with band energies, 11 runs (11 atoms, 192 k-points): from 12 s (bands at 94 k-points) to 45 s (bands at 1,693 k-points) on 16 vCPUs, summing to 4.4 min.", "BoltzTraP2, band interpolation and Boltzmann transport, 4 runs (11 atoms, 6 bands): from 8 s (94 irreducible k-points) to 31 s (2,093 irreducible k-points) on 4 vCPUs (AMD EPYC), summing to 59 s.", "BoltzTraP2, band interpolation and Boltzmann transport (11 atoms, 6 bands, 5,080 irreducible k-points): 85 s on 32 vCPUs (AMD EPYC).", "Together these used 2.0 vCPU-hours."]}}